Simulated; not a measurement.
{"formula": "CuInTe2", "space_group": "I-42d", "property": "core-level shift in X-ray photoemission", "of": {"line": "Cu 2p", "reference": "copper, in space group 225"}, "method": {"name": "r²SCAN without spin–orbit coupling, with a core electron taken out of one atom in a supercell of 64 atoms, and the valence electrons relaxed (ΔSCF). Our own script subtracts the reference crystal's result", "program": "VASP 6.6.1, with our DFT code and pydefect 0.10.1 for a charged supercell's images", "known_error": "In our tests on 31 lines of mostly covalent crystals with a gap and no oxygen or halogen, it missed the measured shifts by 0.3 eV on average, usually too high, and by about 0.9 in diamond, AlN and ZnS, while in ionic oxides most shifts were about 1 eV too high."}, "notes": ["The hole leaves the supercell charged. The screening part includes a correction of +0.14 eV for its periodic images, with the electrons' permittivity of 11.4 to 11.9 that our DFT code gives in r²SCAN.", "Counted from the valence band's top, as the known error's measurements of such crystals are too, a shift tells as much of that top as of the atom's charge. Counted from the Fermi level, as most spectra are, the line would lie higher by up to that top's real distance from the conduction band. The top is r²SCAN's, whose error differs between kinds of state, so a small shift between two crystals with unlike tops may be the functional's.", "If the valence band's top is mainly of the p states of Te, spin–orbit coupling would raise it, and the shift with it, by tenths of an eV.", "A positive shift is a higher binding energy than the reference's. The initial-state part is from the level's depth in the ground state, and the screening part is positive where the hole is screened less well than in the reference. Satellites, vibrations and surfaces are left out.", "The level's depth is from the crystal's own cell, and the screening part from two runs of the supercell with the same settings, with the hole and without. There the hole's atom is a species of its own, and the others may have softer PAW files.", "The reference was calculated at its measured structure.", "The remaining notes are on the crystal's structure and ground state.", "The ground state's two gaps alone don't show whether spin–orbit coupling has inverted the bands.", "r²SCAN+rVV10 puts Cu's and Ag's filled d levels too high, so such a compound's gap is typically 0.6 to 1.1 eV too narrow, and can close.", "With spin–orbit coupling a gap in r²SCAN+rVV10 is usually too narrow, unless the bands are inverted, so it needn't be nearer the real one than the gap without."], "values": {"binding_energy_from_the_valence_band_top_eV": 932.67, "binding_energy_shift_eV": -0.03, "initial_state_part_eV": -0.93, "screening_part_eV": 0.89, "counted_from": "the valence band's top", "reference_counted_from": "the Fermi level"}, "structure": {"cell": {"a": 6.197, "c": 12.416}, "sites": [["Cu", "4a", 0, 0, 0], ["In", "4b", 0, 0, 0.5], ["Te", "8d", 0.2157, 0.25, 0.125]], "relaxed_in": "r²SCAN+rVV10", "starting_structure": "a measured one from the Crystallography Open Database"}, "ground_state": {"method": "r²SCAN+rVV10", "program": "our DFT code", "energy_above_hull_meV_per_atom": 0, "magnetic_order": "none"}, "run_times": {"this_property": ["Our DFT code, r²SCAN DFPT permittivity and Born charges with their ground state (8 atoms, 147 k-points, 147-point k-mesh for the density and further k-points of its own for the field's response): 98 s on 16 vCPUs (AMD EPYC).", "pydefect, image-charge correction: 2 s on 4 vCPUs (AMD EPYC).", "Its runs, timed or not, include those on its reference."]}}